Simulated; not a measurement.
{"formula": "Y4PdGa3", "space_group": "Pmm2", "property": "magnetic ground state among collinear orders", "method": {"name": "r²SCAN", "program": "dft", "known_error": "On metals with no moment on V to Ni or in an f shell in our tests, it told rightly whether a magnet has a net moment or is an antiferromagnet in 4 of 7, gave moments to 7 of 18 that have no magnetic order, and made weak magnets' moments several times too large. Its competing phases and elements may have used any of our builds. Put on one zero, their energies agreed within 0.13 meV per atom in nine of ten, but about one magnetic run in fifty ended in another state."}, "notes": ["The moments are spins alone, and a site's is that within a sphere whose radius is about 0.4 of its atom's shortest bond.", "A label such as Y1 counts that element's sites, in the structure's order.", "This is the lowest state found from seven collinear starts."], "caution": "Some of these results are doubtful; see the notes after them.", "structure": {"cell": {"a": 4.105, "b": 4.185, "c": 10.96}, "sites": [["Y", "1a", 0, 0, 0], ["Y", "1b", 0, 0.5, 0.2879], ["Y", "1c", 0.5, 0, 0.5087], ["Y", "1d", 0.5, 0.5, 0.7854], ["Pd", "1a", 0, 0, 0.7229], ["Ga", "1b", 0, 0.5, 0.5662], ["Ga", "1c", 0.5, 0, 0.2181], ["Ga", "1d", 0.5, 0.5, 0.0733]], "relaxed_in": "r²SCAN", "starting_structure": "a calculated one from the Alexandria database"}, "values": {"magnetic_order": "ferromagnetic", "kind_of_order_is_decided_in_this_method": false, "net_moment_μB_per_formula_unit": 0.32, "magnetisation_T": 0.02, "site_moments_μB": {"Y1": 0.04, "Y2": 0.04}, "spin_polarisation_at_fermi_level_percent": -3}, "ground_state": {"method": "r²SCAN", "program": "dft", "energy_above_hull_meV_per_atom": 49}, "notes_on_the_results": {"notes": ["Its moments are too faint for the states to be ranked, so the kind of order isn't decided.", "The polarisation is averaged over about 0.1 eV, and is negative since it favours the minority spin.", "DFT often gives a metal weak moments that the real one lacks, so this one's may not be real."]}}